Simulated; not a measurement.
{"formula": "AgZnPS4", "space_group": "Pna2_1", "property": "point defect", "of": {"defect": "interstitial S"}, "method": {"name": "DD-RSH-CAM supercell at one k-point, with the atoms held where r²SCAN left them after a search in PBEsol, and corrected for its size", "program": "VASP 6.6.1, with our DFT code for the band gap and the permittivities, and pydefect 0.10.1 for the correction"}, "notes": ["Charges from +2 to −2 were calculated, in a supercell of 56 atoms whose images lie 9.8 Å apart. There, at one mean-value k-point, away from Γ, VASP relaxed 16 defect structures with PBEsol, and then, with r²SCAN, the best at each charge that the defect held. A relaxation stops, often at its first step in the second functional, once it is predicted to gain under 4 meV more in the first or 8 meV in the second, and that gain is counted. One that runs out of steps may have up to 50 meV left. The size correction (after Kumagai and Oba) uses a static permittivity of 8.4 to 8.7 by axis.", "Only its likeliest places were calculated, so a lower one may have been missed. Only the nearest neighbours are listed, so longer bonds may be left out.", "The remaining notes are on the crystal's structure and ground state.", "r²SCAN puts Cu's and Ag's filled d levels too high, so such a compound's gap is typically 0.6 to 1.1 eV too narrow, and can close."], "caution": "Some of these results are doubtful; see the notes after them.", "values": {"host_band_gap_eV": 3.92, "stable_charges": null, "transition_levels": [{"charges": "+2/0", "above_valence_band_eV": null, "below_conduction_band_eV": null}, {"charges": "0/-2", "above_valence_band_eV": 3.08, "below_conduction_band_eV": 0.84}]}, "structure": {"cell": {"a": 12.589, "b": 7.609, "c": 6.117}, "sites": [["Ag", "4a", 0.0731, 0.2195, 0], ["Zn", "4a", 0.1589, 0.4846, 0.4966], ["P", "4a", 0.0952, 0.7314, 0.9945], ["S", "4a", 0.0624, 0.2326, 0.4133], ["S", "4a", 0.113, 0.7482, 0.3295], ["S", "4a", 0.168, 0.9465, 0.8549], ["S", "4a", 0.1696, 0.5099, 0.881]], "relaxed_in": "r²SCAN", "starting_structure": "a measured one from the Crystallography Open Database"}, "ground_state": {"method": "r²SCAN", "program": "our DFT code", "energy_above_hull_meV_per_atom": 0, "magnetic_order": "none"}, "notes_on_the_results": {"notes": ["VASP then ran DD-RSH-CAM on five of the defect's structures and on the perfect cell, with the atoms held. Those are the states that were stable in r²SCAN or might become so, and the hybrid hasn't tested any other charge. The valence-band top is the perfect cell's highest level, moved by r²SCAN's step from its k-point to the true top, and the gap of 3.9 eV is DD-RSH-CAM's by our DFT code. DD-RSH-CAM's share of exact exchange falls from 100% at short range to 17% at long range, which is the inverse of the crystal's electronic permittivity, and is half way between at 0.4 Å.", "As the Fermi level rises through the gap, the defect's charge seems to go from +2 to 0, then −2. (+2/0) isn't settled: at a charge of +1, no state was found that holds its electron, but with a calculated band mass of 1 free-electron masses that would be bound too tightly for a hydrogen-like model. Whatever that state's energy, the charges +2 and 0 cross 0.87 eV above the valence-band top and 3.05 eV below the conduction-band bottom. The charge of 0 may not be stable at all, since the state at a charge of +1 may lie lower. (0/−2) lies 3.08 eV above the valence-band top and 0.84 eV below the conduction-band bottom. It takes more than one electron at once (negative U), and there the charge −1 lies 0.34 eV higher.", "Counting from the valence-band top, the study from r²SCAN's energies, in HSE06's gap of 3.4 eV, has (+2/0) unsettled at 0.48 eV; (0/−2) at 2.62 eV. That puts (0/−2) 0.78 eV below HSE06's conduction-band bottom.", "At a charge of −2, it has 1 P at 2.22 Å, 1 Ag at 2.37 Å and 2 Zn at 2.39 to 2.47 Å, and one Ag atom has moved 1.1 Å off its site. At a charge of 0, it has 1 S at 2.01 Å and 1 P at 2.07 Å, and one S atom has moved 0.9 Å away from it. At a charge of +2, it has 2 S at 2.07 Å."], "on_the_method": {"known_error": "This sort of defect wasn't checked systematically, but donors' levels deeper than 0.1 eV were 0.4 eV from measured ones on average, and anion vacancies' 0.2 eV."}}, "run_times": {"this_property": ["Our DFT code, r²SCAN DFPT permittivity and Born charges with their ground state (28 atoms, 36 k-points, further k-points of its own for the field's response): 1.7 min on 16 vCPUs (AMD EPYC).", "Our DFT code, RPA@r²SCAN dielectric matrix at one q-point with its ground state (28 atoms, 2 k-points, 2,444 empty bands, 100 eV screening cutoff): 2.7 min on 16 vCPUs (AMD EPYC).", "Our DFT code, DD-RSH-CAM single point (28 atoms, 18 k-points): 2.0 min on 32 vCPUs (AMD EPYC).", "Our DFT code, DD-RSH-CAM's screened stand-in single point with band energies (28 atoms, 18 k-points, bands at 5 k-points): 3.9 min on 32 vCPUs (AMD EPYC).", "Our DFT code, r²SCAN single point (28 atoms, 18 k-points): 26 s on 4 vCPUs (AMD EPYC).", "Our DFT code, HSE06 single point with band energies (28 atoms, 18 k-points, bands at 5 k-points): 3.5 min on 32 vCPUs (AMD EPYC).", "Our DFT code, r²SCAN single point with band energies (28 atoms, 32 k-points, bands at 4 k-points): 37 s on 4 vCPUs (AMD EPYC).", "Our DFT code, r²SCAN DFPT Γ-point phonons, permittivity and Born charges with their ground state (28 atoms, 36 k-points, further k-points of its own for the field's response): 5.1 min on 16 vCPUs (AMD EPYC).", "pydefect, finite-size charge corrections, 24 runs: 2 to 4 s each on 4 vCPUs, summing to 57 s.", "Its runs, timed or not, include those on the perfect crystal, and the semilocal search for the defect's structures."]}}